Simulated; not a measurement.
{"formula": "ScGa2MoO6", "space_group": "C2/c", "property": "orbital make-up of the electronic states", "method": {"name": "r²SCAN+U (U = 2.7 eV on Mo), with Löwdin's projections of the states", "program": "our DFT code", "known_error": "In our tests on eleven compounds of Cr to Ni, VASP's U, which acts on other orbitals than our DFT code's, gave the d states 1 to 9 points more of the valence edge, in one made the lowest empty state another band's, and moved the d states' centre up by up to 0.4 eV and the anion's p down by up to 0.6 in the five where those were compared, while another choice of orbitals often changes a share by 10 to 60% of itself."}, "notes": ["Our DFT code projects the states on free atoms' orbitals, made orthogonal by Löwdin's method, and our own script averages over energy, so counts and shares are approximate.", "A shell's centre is the mean energy of the middle 80% of its filled states, over all its element's atoms, and its marks are the means around their 10% and 90% points. Its count includes its share of the bonds, so a formally empty shell has one too.", "What a shell has below the lowest energy that is counted, as in the 2s bands of N, O and F, is left out, so its count can be short.", "Energies are from the valence-band top, and states are counted down to −12 eV, or −17 for Ga 4s. A shell may have gaps between its marks, so its centre is a mean and needn't be a level. Weight in a distant band can pull a mark far out, and the centre too.", "The U lowers the filled states of the shell that it acts on and raises the empty ones, so these figures depend on its size.", "The shares of the highest filled and the lowest empty state are means over any states that are degenerate with them. Those within 0.3 eV can differ, since a flatter band nearby can outweigh that state.", "The d shell of Sc is wide enough to take in part of the neighbours' states, so its weight in the filled states can be too high.", "The remaining notes are on the crystal's structure and ground state.", "The gap in r²SCAN+U may be too narrow, but a U on Mo or W can also open a gap in a crystal that is really a metal.", "r²SCAN+U can choose the wrong magnetic order, or give one to a crystal that really has none."], "caution": "Some of these results are doubtful; see the notes after them.", "structure": {"cell": {"a": 9.707, "b": 9.162, "c": 5.419, "beta": 100.09}, "sites": [["Sc", "4e", 0, 0.0979, 0.25], ["Ga", "8f", 0.1907, 0.4101, 0.3021], ["Mo", "4e", 0, 0.729, 0.25], ["O", "8f", 0.1135, 0.0892, 0.6226], ["O", "8f", 0.1161, 0.2536, 0.1195], ["O", "8f", 0.1355, 0.4249, 0.6126]], "relaxed_in": "r²SCAN+U (U = 2.7 eV on Mo)", "starting_structure": "a calculated one from the Alexandria database"}, "values": {"filled_shells": {"Sc 3d": {"electrons_per_atom": 1.2, "centre_eV": -4.2, "lower_mark_eV": -6.2, "upper_mark_eV": -2.5}, "Ga 4s": {"electrons_per_atom": 0.5, "centre_eV": -6.97, "lower_mark_eV": -7.6, "upper_mark_eV": -4.6}, "Ga 4p": {"electrons_per_atom": 0.7, "centre_eV": -4.87, "lower_mark_eV": -6.2, "upper_mark_eV": -3.0}, "Mo 4d": {"electrons_per_atom": 4.0, "centre_eV": -2.58, "lower_mark_eV": -5.9, "upper_mark_eV": -0.2}, "O 2p": {"electrons_per_atom": 5.0, "centre_eV": -3.8, "lower_mark_eV": -6.2, "upper_mark_eV": -2.0}}, "shares_within_0.3_eV_of_the_valence_band_top_percent": {"Mo 4d": 54, "O 2p": 41, "Ga 4p": 1, "Sc 3d": 1, "the rest": 2}, "shares_within_0.3_eV_of_the_conduction_band_bottom_percent": {"Ga 4s": 31, "O 2p": 9, "Sc 3d": 7, "Ga 4p": 3, "Mo 4d": 2, "the rest": 48}, "shares_of_the_highest_filled_state_percent": {"Mo 4d": 50, "O 2p": 46, "Sc 3d": 1, "Ga 4p": 1, "the rest": 2}, "shares_of_the_lowest_empty_state_percent": {"Ga 4s": 32, "O 2p": 6, "Sc 3d": 5, "Mo 4d": 1, "Ga 4p": 1, "the rest": 55}}, "ground_state": {"method": "r²SCAN+U", "program": "our DFT code", "energy_above_hull_meV_per_atom": 13, "magnetic_order": "antiferromagnetic"}, "notes_on_the_results": {"notes": ["The rest of the states lies in shells that aren't named, such as most elements' outer s, or in no orbital, as between the atoms. At the conduction-band bottom it is so large that the named shells are a poor description. Most metals' empty p shells aren't projected on, so their neighbours' counts and shares take in part of that weight."]}, "run_times": {"this_property": ["Our DFT code, r²SCAN+U single point with density of states (20 atoms, 80 k-points, 891-point k-mesh for the density of states, spin-polarised): 2.2 min on 16 vCPUs (AMD EPYC)."]}}